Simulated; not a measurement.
{"material": "amorphous SiO₂/largely crystalline HfO₂ with an oxide layer of 75% P and 25% Ba", "family": "dipole layers between amorphous silica and largely crystalline hafnia", "design": {"dopant": "P", "codopant": "Ba", "share": 25}, "added_cations_1e14_per_cm2": {"Ba": 1.81, "P": 5.44}, "method": "Learned potentials made this structure. NEP89 quenched the two films, and PET-MAD relaxed them, and then, with every mass set to 25 u, melted the middle of the stack at 5000 K, held it at 3200 K for 4.5 ps, cooled it to 1400 K in 9 ps and then to 100 K, and relaxed it. r²SCAN at 500 eV (PAW, Γ point, dipole correction) then relaxed it for up to 12 steps, towards 0.12 eV/Å. Atoms tagged 0 stayed where the potentials put them, and those tagged 2 moved as one body. The undoped stacks' and crystalline oxides' values were calculated beforehand in the DFT code, with the same PAW files. A threshold shift is the vacuum step of a blank, which is the same stack with a layer of HfO₂, less this stack's. In trials with P alone, no chain of bonds joined the silica to the hafnia in 3 of 16 cells. The shift of such a cell is that of two separate faces with the oxide between them, and not of a bonded gate stack.", "check_against_measurements": "This method missed its check: for six elements, differences between mean shifts were 0.32 V off, where 0.25 was allowed and predicting no change gives 0.44. That supports a large change's direction, and not its size. The other quantities are unchecked. No measured shift was compared for Ba. No measured shift was compared for P.", "limits": "There is no silicon channel, gate metal or fixed charge, and the layer was put at the interface by hand. The potentials have no explicit long-range electrostatics. PET-MAD's energies favour large dipoles more than r²SCAN's do, so it probably exaggerates differences between layers. The slab's free faces can set its gap. The melt's height is fixed by an assumed volume for each oxide, which the added thickness mostly repeats.", "note": "This is one small glass. Its step scatters from glass to glass by 0.6 to 1.2 V, depending on the layer, so only the mean of many is a prediction. A state's shares are as the DFT code divides it among the atoms, and another division would give other shares.", "zero_of_the_shifts": "The blank only adds HfO₂ to HfO₂, which should shift nothing, yet its vacuum step lies 0.26 ± 0.05 V from that of the stack with no layer, for an unknown cause. So the zero of these shifts is unsure by about that much, and those from the blank were mostly more negative than the measured ones.", "threshold_shift_of_all_cells_V": {"mean": -0.817, "standard_error": 0.097, "cells": 127, "mean_from_the_stack_with_no_layer": -0.553}, "r2SCAN": {"vacuum_step_hafnia_less_silica_eV": -0.396, "slab_gap_eV": 4.457, "highest_filled_state_shares": {"O": 0.95, "Si": 0.0, "Hf": 0.02, "P": 0.03, "Ba": 0.0}, "lowest_empty_state_shares": {"O": 0.39, "Si": 0.0, "Hf": 0.61, "P": 0.0, "Ba": 0.0}, "threshold_shift_V": -1.066, "largest_force_left_eV_per_angstrom": 0.087, "dopants": {"Ba": {"effective_coordination_number": 4.77, "oxygen_bond_angstrom": 2.684, "share_of_its_oxygens_on_Si": 0.0, "share_of_its_oxygens_on_Hf": 0.3}, "P": {"effective_coordination_number": 3.84, "oxygen_bond_angstrom": 1.538, "share_of_its_oxygens_on_Si": 0.1, "share_of_its_oxygens_on_Hf": 0.43}}, "Si_O_Si_bridges": 47, "oxygens_on_one_Si": 2, "O_O_bonds": 0}, "structure_from_the_learned_potentials": {"cell_angstrom": [10.5, 10.5, 30.0], "elements": "O Si O O O O O O O O O O O Si Si Si O O Si Si O O O O Si Si O Si Si O Si O Si O O O O Si O Si Si O O O Si O O O O O Si O O O O O O O Si O Si O Si O O Si Si Si Si O O O Hf O O Hf Hf O O O O O O O O O O O O Hf O O O Hf O Hf O O O O O O Hf O Hf O O Hf Hf Hf O O Hf O O O Hf Hf O O O O Hf O Hf Hf O Hf O Hf O Hf O O Hf Hf O O O Hf O O O Hf P O O Ba P P P O O Ba O O O O O O O O O O O P P O O", "tags": "0110011100010000110011011111000110010011100000101001011000011110001100111112112222211121222111121121222111221121222211221121212211222112221112121111111111111111111111111", "positions_angstrom": [[9.02, 7.674, 5.974], [7.602, 8.2, 12.017], [3.337, 7.045, 10.565], [6.569, 7.898, 8.584], [5.704, 0.952, 7.626], [3.239, 8.79, 12.435], [7.282, 6.624, 12.156], [2.622, 1.759, 9.581], [7.184, 9.766, 6.036], [5.627, 4.313, 5.408], [6.888, 3.154, 7.293], [1.164, 2.94, 11.394], [9.786, 10.264, 5.934], [10.114, 6.482, 6.312], [3.222, 9.884, 6.254], [6.782, 3.162, 5.665], [8.362, 6.446, 14.625], [2.246, 6.445, 12.928], [4.653, 4.762, 6.674], [9.652, 3.538, 5.949], [5.644, 5.98, 10.237], [0.811, 7.289, 10.866], [3.261, 10.345, 7.806], [5.788, 2.796, 9.668], [5.976, 5.753, 11.787], [1.961, 6.658, 9.81], [2.013, 9.782, 10.076], [0.737, 6.613, 12.379], [9.175, 4.836, 8.571], [6.327, 1.685, 5.174], [5.993, 0.391, 6.102], [6.953, 10.319, 9.776], [3.042, 9.967, 11.341], [0.166, 2.249, 5.807], [3.303, 5.57, 6.25], [0.083, 5.161, 12.18], [5.41, 5.811, 7.64], [2.508, 6.942, 6.666], [4.469, 10.249, 10.62], [5.487, 2.86, 11.256], [7.66, 8.956, 9.227], [2.224, 7.022, 8.259], [3.272, 8.268, 6.174], [9.987, 6.098, 7.904], [8.67, 9.215, 6.465], [1.891, 0.118, 5.633], [8.352, 8.345, 10.584], [4.352, 3.371, 7.51], [6.086, 1.438, 11.8], [10.084, 5.055, 5.502], [0.534, 0.724, 6.337], [9.701, 4.217, 9.964], [1.067, 7.062, 5.955], [2.582, 0.834, 12.096], [6.155, 4.148, 12.011], [8.748, 9.251, 8.086], [8.274, 3.358, 5.093], [9.363, 3.619, 7.532], [5.638, 2.512, 8.099], [3.889, 3.023, 11.507], [5.992, 10.479, 11.073], [4.8, 6.45, 12.666], [0.524, 4.315, 10.863], [4.597, 10.316, 5.534], [0.81, 0.624, 7.966], [6.348, 6.304, 8.84], [2.556, 2.172, 11.156], [3.459, 7.191, 12.176], [2.168, 0.381, 8.856], [7.698, 5.417, 8.835], [9.444, 8.41, 15.65], [1.667, 5.058, 9.959], [0.112, 7.735, 19.385], [8.961, 8.976, 19.251], [7.17, 8.814, 21.159], [1.996, 0.75, 24.474], [2.127, 10.149, 20.655], [5.807, 6.515, 19.855], [3.745, 7.148, 24.906], [3.745, 9.955, 24.847], [7.244, 9.957, 24.854], [7.247, 1.899, 24.905], [3.746, 4.706, 24.852], [7.231, 0.939, 21.156], [7.641, 2.175, 17.433], [0.456, 6.125, 20.653], [8.986, 4.752, 22.898], [0.173, 8.853, 21.212], [8.994, 7.474, 23.091], [8.995, 0.752, 24.477], [5.494, 10.0, 22.893], [3.524, 6.033, 21.028], [0.677, 4.405, 18.662], [5.521, 10.295, 20.818], [8.905, 1.128, 19.352], [1.996, 6.0, 24.479], [8.693, 6.44, 19.522], [4.559, 4.953, 16.511], [8.984, 10.001, 22.893], [8.852, 0.151, 16.451], [7.243, 4.708, 24.86], [5.494, 4.752, 22.898], [5.497, 0.751, 24.478], [1.973, 2.805, 19.817], [5.34, 4.819, 20.807], [3.907, 8.791, 21.19], [3.745, 1.896, 24.904], [0.246, 3.337, 23.379], [0.032, 2.39, 19.299], [1.972, 4.679, 20.627], [1.993, 4.748, 22.896], [0.349, 9.389, 17.486], [3.747, 8.586, 23.376], [1.996, 2.222, 23.087], [5.496, 7.473, 23.093], [1.993, 9.997, 22.891], [3.826, 7.418, 19.625], [9.16, 4.928, 20.79], [0.243, 9.956, 24.844], [0.246, 7.148, 24.904], [5.588, 1.051, 19.216], [0.429, 0.807, 20.667], [0.246, 8.585, 23.375], [3.8, 0.846, 21.154], [7.246, 3.342, 23.382], [9.084, 10.295, 20.805], [7.247, 7.15, 24.907], [3.746, 3.337, 23.378], [0.154, 3.611, 21.25], [7.22, 2.289, 19.554], [0.247, 1.897, 24.904], [8.994, 6.002, 24.482], [5.498, 2.224, 23.093], [7.228, 3.908, 21.231], [7.296, 7.821, 19.358], [5.497, 6.001, 24.482], [8.996, 2.225, 23.09], [0.244, 4.706, 24.85], [8.849, 3.626, 19.338], [3.847, 2.158, 19.509], [3.8, 3.533, 21.234], [1.996, 7.471, 23.089], [5.542, 3.556, 19.278], [7.245, 8.591, 23.379], [8.872, 1.781, 16.57], [2.719, 0.495, 18.909], [6.363, 9.242, 12.067], [7.312, 4.612, 16.095], [0.596, 5.197, 17.339], [10.155, 9.758, 16.209], [3.4, 4.515, 17.325], [8.454, 8.637, 13.342], [8.714, 2.438, 15.248], [2.703, 0.472, 16.41], [3.382, 2.977, 17.535], [9.946, 4.863, 16.476], [10.249, 2.023, 17.279], [0.008, 7.418, 13.59], [5.394, 8.991, 19.079], [1.997, 4.865, 16.592], [0.667, 6.675, 17.732], [2.043, 8.375, 19.489], [0.53, 10.332, 15.15], [4.126, 7.683, 17.532], [3.262, 5.228, 18.737], [5.304, 8.661, 17.458], [9.153, 7.644, 14.332], [6.678, 7.936, 17.356], [5.086, 9.842, 16.591]]}, "structure_after_r2SCAN": {"cell_angstrom": [10.5, 10.5, 30.0], "elements": "O Si O O O O O O O O O O O Si Si Si O O Si Si O O O O Si Si O Si Si O Si O Si O O O O Si O Si Si O O O Si O O O O O Si O O O O O O O Si O Si O Si O O Si Si Si Si O O O Hf O O Hf Hf O O O O O O O O O O O O Hf O O O Hf O Hf O O O O O O Hf O Hf O O Hf Hf Hf O O Hf O O O Hf Hf O O O O Hf O Hf Hf O Hf O Hf O Hf O O Hf Hf O O O Hf O O O Hf P O O Ba P P P O O Ba O O O O O O O O O O O P P O O", "tags": "0110011100010000110011011111000110010011100000101001011000011110001100111112112222211121222111121121222111221121222211221121212211222112221112121111111111111111111111111", "positions_angstrom": [[9.02, 7.674, 5.974], [7.655, 8.197, 12.043], [3.394, 7.027, 10.534], [6.569, 7.898, 8.584], [5.704, 0.952, 7.626], [3.258, 8.762, 12.412], [7.34, 6.616, 12.175], [2.64, 1.753, 9.576], [7.184, 9.766, 6.036], [5.627, 4.313, 5.408], [6.888, 3.154, 7.293], [1.184, 2.925, 11.39], [9.786, 10.264, 5.934], [10.114, 6.482, 6.312], [3.222, 9.884, 6.254], [6.782, 3.162, 5.665], [8.575, 6.43, 14.583], [2.313, 6.369, 12.861], [4.653, 4.762, 6.674], [9.652, 3.538, 5.949], [5.682, 5.982, 10.249], [0.866, 7.272, 10.828], [3.261, 10.345, 7.806], [5.796, 2.792, 9.664], [6.034, 5.749, 11.797], [2.009, 6.628, 9.803], [2.03, 9.781, 10.068], [0.805, 6.588, 12.334], [9.175, 4.836, 8.571], [6.327, 1.685, 5.174], [5.993, 0.391, 6.102], [6.971, 10.316, 9.779], [3.067, 9.949, 11.33], [0.166, 2.249, 5.807], [3.303, 5.57, 6.25], [0.104, 5.159, 12.16], [5.41, 5.811, 7.64], [2.508, 6.942, 6.666], [4.502, 10.212, 10.62], [5.508, 2.856, 11.257], [7.668, 8.947, 9.239], [2.224, 7.022, 8.259], [3.272, 8.268, 6.174], [9.987, 6.098, 7.904], [8.67, 9.215, 6.465], [1.891, 0.118, 5.633], [8.371, 8.331, 10.584], [4.352, 3.371, 7.51], [6.093, 1.429, 11.797], [10.084, 5.055, 5.502], [0.534, 0.724, 6.337], [9.727, 4.216, 9.948], [1.067, 7.062, 5.955], [2.624, 0.822, 12.079], [6.192, 4.14, 11.995], [8.748, 9.251, 8.086], [8.274, 3.358, 5.093], [9.363, 3.619, 7.532], [5.638, 2.512, 8.099], [3.909, 3.025, 11.5], [6.019, 10.463, 11.084], [4.861, 6.463, 12.658], [0.546, 4.299, 10.856], [4.597, 10.316, 5.534], [0.81, 0.624, 7.966], [6.348, 6.304, 8.84], [2.58, 2.166, 11.156], [3.512, 7.167, 12.151], [2.168, 0.381, 8.856], [7.698, 5.417, 8.835], [9.713, 8.393, 15.59], [1.704, 5.031, 9.951], [0.605, 7.679, 19.246], [9.456, 8.937, 19.08], [7.66, 8.771, 20.986], [2.494, 0.706, 24.311], [2.628, 10.112, 20.49], [6.302, 6.49, 19.71], [4.243, 7.105, 24.742], [4.243, 9.912, 24.683], [7.742, 9.914, 24.691], [7.745, 1.855, 24.741], [4.244, 4.662, 24.688], [7.729, 0.895, 21.003], [8.134, 2.143, 17.296], [0.951, 6.063, 20.473], [9.484, 4.709, 22.735], [0.654, 8.799, 21.057], [9.493, 7.43, 22.927], [9.493, 0.708, 24.313], [5.992, 9.957, 22.729], [4.017, 5.988, 20.866], [1.189, 4.339, 18.457], [6.013, 10.258, 20.661], [9.414, 1.108, 19.217], [2.494, 5.956, 24.315], [9.167, 6.405, 19.376], [5.069, 4.895, 16.36], [9.483, 9.957, 22.729], [9.291, 0.149, 16.288], [7.742, 4.664, 24.696], [5.993, 4.708, 22.734], [5.995, 0.707, 24.314], [2.476, 2.759, 19.683], [5.84, 4.781, 20.639], [4.414, 8.752, 21.024], [4.244, 1.853, 24.741], [0.744, 3.293, 23.215], [0.536, 2.359, 19.136], [2.473, 4.631, 20.477], [2.491, 4.704, 22.732], [0.803, 9.366, 17.286], [4.246, 8.542, 23.212], [2.494, 2.178, 22.923], [5.994, 7.43, 22.929], [2.491, 9.953, 22.728], [4.313, 7.375, 19.474], [9.644, 4.882, 20.627], [0.742, 9.912, 24.68], [0.745, 7.105, 24.741], [6.091, 1.022, 19.067], [0.932, 0.752, 20.501], [0.744, 8.542, 23.211], [4.291, 0.81, 20.98], [7.744, 3.298, 23.218], [9.581, 10.248, 20.645], [7.745, 7.106, 24.743], [4.244, 3.293, 23.215], [0.635, 3.566, 21.073], [7.723, 2.249, 19.417], [0.746, 1.853, 24.74], [9.492, 5.959, 24.318], [5.996, 2.18, 22.929], [7.728, 3.848, 21.068], [7.787, 7.794, 19.186], [5.995, 5.958, 24.319], [9.494, 2.181, 22.927], [0.743, 4.663, 24.686], [9.346, 3.608, 19.157], [4.344, 2.123, 19.33], [4.318, 3.488, 21.063], [2.494, 7.427, 22.925], [6.06, 3.539, 19.095], [7.743, 8.547, 23.215], [9.352, 1.767, 16.412], [3.205, 0.457, 18.737], [6.414, 9.238, 12.083], [7.783, 4.588, 16.175], [1.117, 5.173, 17.159], [10.554, 9.714, 16.038], [3.9, 4.465, 17.164], [8.53, 8.638, 13.35], [9.183, 2.441, 15.104], [3.097, 0.355, 16.254], [3.861, 2.926, 17.361], [10.474, 4.887, 16.273], [10.734, 1.986, 17.108], [0.127, 7.488, 13.478], [5.878, 8.966, 18.896], [2.521, 4.849, 16.413], [1.195, 6.64, 17.592], [2.528, 8.338, 19.339], [0.901, 10.2, 14.916], [4.604, 7.624, 17.386], [3.769, 5.166, 18.578], [5.772, 8.609, 17.289], [9.314, 7.656, 14.295], [7.146, 7.883, 17.186], [5.536, 9.763, 16.394]]}, "run_times": ["melt and quench of 2 cells with the learned potential PET-MAD, 64 runs (169 atoms): 2,009 to 7,471 s each on 4 vCPUs (AMD EPYC, Intel Xeon).", "r²SCAN relaxation, 128 runs (169 atoms): 152 to 1,384 s each on 16 vCPUs (AMD EPYC, Intel Xeon).", "HSE06 single point, 4 runs (169 atoms): 619 to 763 s each on 16 vCPUs (AMD EPYC)."]}